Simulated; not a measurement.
{"formula": "Ba2MnMoO6", "space_group": "Fm-3m", "property": "effective masses", "method": {"name": "r²SCAN+U without spin–orbit coupling or phonons, as the bare bands' conductivity masses, averaged over each edge's carriers at 300 K", "program": "The DFT code and BoltzTraP2 26.3.1"}, "notes": ["The distance to the next band is the least at one k-point, among the states within 0.1 eV of the edge.", "The masses are averaged over magnetic domains.", "The moments are held in their order, which a real crystal may have lost at 300 K. Another order, even of nearly the same energy, can halve or double a heavy mass.", "These masses can depend strongly on the U, and with the same U two codes differed by a quarter in one of our tests. Real carriers in such a crystal may hop as small polarons, which are left out.", "The remaining notes are on the crystal's structure and ground state.", "In our tests on oxides of divalent Mn or Ni, the gap in r²SCAN with a U was mostly too narrow, by up to 1.8 eV.", "r²SCAN+U can choose the wrong magnetic order, or give one to a crystal that really has none."], "caution": "Some of these results are doubtful; see the notes after them.", "values": {"electron_mass_mₑ": 1.8, "electron_density_of_states_mass_mₑ": 4.0, "effective_density_of_conduction_states_at_300_K_per_cm3": 2e+20, "distance_to_the_next_conduction_band_of_its_spin_eV": 0.23, "hole_mass_mₑ": 6.1, "hole_density_of_states_mass_mₑ": 12, "effective_density_of_valence_states_at_300_K_per_cm3": 9.9e+20, "distance_to_the_next_valence_band_of_its_spin_eV": 0.04}, "structure": {"cell": {"a": 8.202}, "sites": [["Ba", "8c", 0.25, 0.25, 0.25], ["Mn", "4a", 0, 0, 0], ["Mo", "4b", 0.5, 0.5, 0.5], ["O", "24e", 0.2653, 0, 0]], "relaxed_in": "r²SCAN+U (U = 1.7 eV on Mn and 2.7 eV on Mo)", "starting_structure": "a measured one from the Crystallography Open Database"}, "ground_state": {"method": "r²SCAN+U", "program": "dft", "energy_above_hull_meV_per_atom": 0, "magnetic_order": "antiferromagnetic"}, "notes_on_the_results": {"notes": ["The magnetic cell is twice as large as the crystal's primitive cell. That folds the bands, so the next band can be the same one, brought from another wavevector."], "on_the_method": {"known_error": "We have no test on magnets or on bands as narrow as its holes', whose masses depend strongly on the functional and the U, and whose real carriers often hop as small polarons."}}, "run_times": {"this_property": ["r²SCAN+U single point with band energies, 5 runs (20 atoms, 256 k-points, spin-polarised): from 27 s (bands at 156 k-points) to 97 s (bands at 320 k-points) on 16 vCPUs (AMD EPYC), summing to 5.0 min.", "BoltzTraP2, band interpolation and Boltzmann transport (20 atoms, 12 bands, 399 irreducible k-points): 6 s on 4 vCPUs (Intel Xeon).", "Together these used 81 vCPU-minutes."]}}